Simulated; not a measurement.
{"material": "amorphous Sb₃₃Ge₃₂S₃₅", "nominal_atomic_percent": {"Ge": 32.0, "S": 35.0, "Sb": 33.0}, "how_its_cells_were_made": "A learned potential (a NEP) cooled 6 melts of about 100 atoms (starting temperature 1200 K) at 0.7 K/ps, under 0.3 GPa, and another, PET-MAD, annealed them. VASP, in r²SCAN+rVV10 without spin, then relaxed each glass's atoms and volume at 0 K. The melts were cooled under a load, which was chosen to bring six trial glasses near their measured densities. So fast a quench leaves more disorder than a real glass has, and the composition may really crystallise or unmix.", "cell": "Number 4 of 6. One cell's values scatter about the glass's.", "atoms_in_the_cell": {"Ge": 33, "S": 36, "Sb": 34}, "structure": {"method": "A learned potential's quench, last relaxed in r²SCAN+rVV10 by our DFT code.", "cubic_cell_side_angstrom": 14.072, "positions_angstrom": {"Ge": [[0.48, 8.45, 5.11], [1.63, 5.32, 3.64], [11.25, 9.79, 12.35], [11.52, 13.38, 6.06], [13.97, 0.23, 9.85], [8.15, 7.37, 2.76], [1.82, 5.43, 11.82], [4.58, 12.03, 13.26], [9.27, 1.48, 7.5], [1.62, 5.02, 0.17], [3.79, 3.92, 0.65], [10.29, 10.26, 7.59], [1.57, 5.05, 7.9], [8.34, 4.02, 10.2], [0.03, 4.08, 10.85], [12.64, 8.89, 8.06], [5.4, 10.5, 0.98], [4.23, 4.98, 11.21], [11.16, 6.4, 11.5], [13.41, 11.3, 3.53], [8.65, 10.07, 9.59], [10.81, 13.09, 10.89], [8.76, 7.58, 9.44], [7.7, 10.85, 1.88], [5.95, 3.96, 9.54], [6.09, 0.96, 5.19], [6.85, 4.14, 2.56], [12.52, 14.0, 2.23], [8.62, 12.0, 13.95], [12.93, 3.49, 2.21], [10.85, 12.87, 13.41], [9.23, 3.5, 5.09], [0.75, 11.95, 5.38]], "S": [[7.09, 4.39, 4.75], [13.05, 7.3, 6.25], [2.47, 3.17, 8.84], [11.74, 0.86, 10.02], [1.56, 4.23, 5.82], [10.92, 4.08, 1.48], [13.67, 9.14, 3.13], [2.33, 7.33, 4.64], [12.09, 4.39, 11.87], [12.11, 7.8, 12.99], [0.31, 3.19, 0.56], [0.45, 1.85, 11.52], [3.7, 10.18, 2.46], [9.86, 6.61, 4.06], [13.15, 1.67, 3.47], [13.53, 4.63, 8.76], [5.96, 1.98, 8.46], [6.29, 7.98, 3.79], [11.35, 1.49, 6.42], [5.21, 4.98, 13.28], [7.82, 5.74, 1.28], [1.33, 10.05, 6.43], [13.14, 5.15, 3.76], [0.21, 12.61, 1.89], [6.05, 13.2, 6.58], [12.03, 11.04, 0.0], [4.63, 4.59, 2.66], [11.71, 0.66, 0.3], [6.58, 10.72, 8.95], [13.54, 12.92, 6.97], [1.15, 6.79, 1.31], [10.08, 12.54, 7.53], [5.47, 8.43, 0.09], [8.41, 1.24, 5.26], [11.12, 7.3, 9.36], [9.08, 9.04, 1.59]], "Sb": [[2.59, 13.76, 13.76], [4.46, 2.64, 6.58], [4.07, 13.76, 9.83], [2.58, 13.57, 4.45], [4.01, 10.08, 11.54], [8.5, 6.22, 11.73], [9.05, 2.01, 11.77], [2.34, 11.5, 9.68], [5.49, 5.75, 7.64], [0.6, 1.71, 7.65], [12.36, 11.01, 10.23], [1.64, 9.4, 12.99], [7.73, 11.99, 4.29], [0.49, 11.9, 11.84], [6.18, 9.38, 6.92], [8.57, 9.79, 12.33], [9.85, 4.21, 7.97], [8.71, 9.57, 5.53], [11.51, 6.39, 2.25], [7.82, 1.87, 1.57], [5.78, 0.13, 2.59], [2.48, 7.6, 8.61], [8.21, 6.43, 7.11], [2.97, 0.26, 7.14], [10.98, 12.32, 3.64], [4.99, 11.45, 5.1], [3.34, 1.47, 1.79], [8.3, 13.8, 10.1], [6.47, 2.01, 13.11], [0.71, 7.68, 10.87], [6.82, 13.29, 12.57], [4.95, 7.31, 10.02], [3.01, 1.65, 11.69], [4.23, 7.75, 2.16]]}}, "density": {"method": "The volume that VASP's r²SCAN+rVV10 gave after the learned potential's quench.", "known_error": "It was about 4% under the measured density in 32 chalcogenide glasses and films.", "g_per_cm3": 4.58}, "thermal_conductivity": {"method": "Calculated by the harmonic theory of Allen and Feldman, in r²SCAN+rVV10 without spin, by our plane-wave PAW DFT code. That relaxed the cell's atoms again at its volume, to 0.003 eV/Å, and found its force constants by perturbation theory, at 300 eV and Γ. They were interpolated to 4×4×4 wavevectors. The long-ranged forces of the Born charges are left out in this cell, where the filled and empty levels at that k-point, which may be a defect's, lie within 0.5 eV, and the levels there are smeared by 0.05 eV. A mode's diffusivity sums its couplings to the others by the heat flux, and we gave that sum's delta function a Gaussian's standard deviation of 0.47 meV, which is four spacings of the lower half of the modes. The modes have Bose–Einstein statistics, and the structure is frozen at every temperature. Anharmonicity, the long free paths of sound waves, any electrons' heat and a film's interfaces are left out.", "known_error": "It usually reads low, and it failed its check on changes. For about 35 chalcogenide glasses and films at room temperature, it gave a median of about 0.75 of the measured value, and 0.6 to 1.15 for eight in ten. Most bulk selenides read about 0.7, as did Ge₂Sb₂Te₅, the best-measured film, while one laboratory's films and two Te-rich glasses mostly read high. It followed the changes among bulk Ge–Ga–Se glasses, but among like tellurides it did worse than assuming none. Other temperatures are unchecked, and many such glasses soften or crystallise below 600 K.", "at_300_k_w_per_m_k": 0.184, "along_x_y_and_z_at_300_k_w_per_m_k": [0.161, 0.215, 0.174], "by_temperature_w_per_m_k": {"100 K": 0.163, "150 K": 0.174, "200 K": 0.179, "250 K": 0.182, "300 K": 0.184, "400 K": 0.185, "500 K": 0.186, "600 K": 0.186}}, "run_times": ["r²SCAN+rVV10 relaxation, perturbation theory and Allen–Feldman sums in our DFT code (103 atoms): 707 s on 16 vCPUs (AMD EPYC)."]}